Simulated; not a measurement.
{"formula": "Rh", "space_group": "P6_3/mmc", "property": "surface energy and work function", "of": {"face": "(0 0 0 1)", "terminations": ["Rh, with Rh at 2.19 Å beneath it as cut", "Rh, with Rh at 2.19 Å beneath it as cut"]}, "method": {"name": "r²SCAN on a slab", "program": "dft", "known_error": "In our r²SCAN tests, work functions were 0.2 eV too low on average and up to 0.7 (37 faces of 16 crystals), and five elements' mean surface energies within 21% of measurement; compounds' are untested."}, "notes": ["The surface stress is rough: in our test on one face of a metal, it went from 0.8 to 1.9 N/m with the mesh and the thickness.", "The cut breaks 47.9 Rh–Rh (2.69 Å) bonds per nm², for the two new faces together.", "The slab's two sides end in the same planes, but their atoms may lie differently, so its energy and stress are their means, and any pair of numbers has one for each.", "The slab is bare and stoichiometric. A learned potential (PET-OMat) chose its cut and starting positions, from which r²SCAN relaxed it, with its middle held. A reconstruction may have been missed, and no other thickness was tried."], "caution": "Some of these results are doubtful; see the notes after them.", "structure": {"cell": {"a": 2.689, "c": 8.776}, "sites": [["Rh", "2a", 0, 0, 0], ["Rh", "2c", "1/3", "2/3", 0.25]], "relaxed_in": "r²SCAN", "starting_structure": "a calculated one from the Alexandria database", "slab": {"atoms": 8, "thickness_A": 17.6, "surface_cell": {"a": 2.69, "b": 2.69, "gamma": 120.0}}}, "values": {"mean_surface_energy_J_per_m2": 2.25, "work_function_eV": null, "mean_tensile_surface_stress_averaged_over_directions_N_per_m": 3.1, "outer_atoms_move_out_from_slab_middle_A": [{"Rh": -0.04}, {"Rh": -0.07}]}, "ground_state": {"method": "r²SCAN", "program": "dft", "energy_above_hull_meV_per_atom": 22, "magnetic_order": "none"}, "notes_on_the_results": {"notes": ["The slab holds its electrons so weakly that some spill across the vacuum. So its levels are unreliable, and aren't given as values.", "The remaining notes are on the crystal's structure and ground state.", "Another structure of this formula, a measured one (COD 9008482) in space group Fm-3m, lies 22 meV per atom below the crystal."]}, "run_times": {"this_property": ["The learned potential PET-OMat, first guess at the structure, which DFT may not use (4 atoms): 6 s on 4 vCPUs (AMD EPYC).", "The learned potential PET-OMat, screening and relaxations of candidate slabs, 3 runs (at most 112 atoms): from 21 s (1 face) to 84 s (14 faces) on 16 vCPUs (AMD EPYC), summing to 2.2 min.", "r²SCAN relaxation in a fixed cell (8 atoms, 196 k-points, cell with vacuum, 3 steps): 28 s on 4 vCPUs (Intel Xeon).", "r²SCAN relaxation in a fixed cell, 3 runs (cell with vacuum): from 59 s (28 atoms, 70 k-points, 5 steps) to 3.0 min (56 atoms, 28 k-points, 6 steps) on 16 vCPUs (Intel Xeon), summing to 5.8 min.", "r²SCAN single point, 5 runs: from 12 s (4 atoms, 3,528 k-points) to 2.3 min (8 atoms, 1,827 k-points) on 4 vCPUs (Intel Xeon), summing to 6.6 min.", "r²SCAN single point, 3 runs (cell with vacuum): from 30 s (28 atoms, 147 k-points) to 2.2 min (56 atoms, 63 k-points) on 16 vCPUs, summing to 3.6 min.", "Together these used 3.6 vCPU-hours.", "These runs were for 4 cuts of its faces together."]}}